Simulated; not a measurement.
{"formula": "Fr2RbCoF6", "space_group": "Immm", "property": "orbital make-up of the electronic states", "method": {"name": "r²SCAN+U (U = 2.3 eV on Co), with Löwdin's projections of the states", "program": "our DFT code", "known_error": "In our tests on eleven compounds of Cr to Ni, VASP's U, which acts on other orbitals than our DFT code's, gave the d states 1 to 9 points more of the valence edge, in one made the lowest empty state another band's, and moved the d states' centre up by up to 0.4 eV and the anion's p down by up to 0.6 in the five where those were compared, while another choice of orbitals often changes a share by 10 to 60% of itself."}, "notes": ["Our DFT code projects the states on free atoms' orbitals, made orthogonal by Löwdin's method, and our own script averages over energy, so counts and shares are approximate.", "A shell's centre is the mean energy of the middle 80% of its filled states, over all its element's atoms, and its marks are the means around their 10% and 90% points. Its count includes its share of the bonds, so a formally empty shell has one too.", "What a shell has below the lowest energy that is counted, as in the 2s bands of N, O and F, is left out, so its count can be short.", "Energies are from the valence-band top, and states are counted down to −12 eV, or −17 for Rb 4p. A shell may have gaps between its marks, so its centre is a mean and needn't be a level. Weight in a distant band can pull a mark far out, and the centre too.", "The U lowers the filled states of the shell that it acts on and raises the empty ones, so these figures depend on its size.", "The shares of the highest filled and the lowest empty state are means over any states that are degenerate with them. Those within 0.3 eV can differ, since a flatter band nearby can outweigh that state.", "The rest of the states lies in shells that aren't named, such as most elements' outer s, or in no orbital, as between the atoms. Most metals' empty p shells aren't projected on, so their neighbours' counts and shares take in part of that weight.", "These states are calculated without spin–orbit coupling, which would split Rb 4p.", "The remaining notes are on the crystal's structure and ground state.", "Nearly all the compounds of Fr from which the hull is built are copies of like elements' compounds, so a missing competing phase is likelier than usual.", "In our tests on five chlorides and bromides, the gap in r²SCAN with a U was up to 1.5 eV too narrow. We have tested no fluoride, whose gap may be several eV too narrow.", "r²SCAN+U can choose the wrong magnetic order, or give one to a crystal that really has none.", "With a U, an order of the d orbitals can distort a crystal far more than it really does."], "caution": "The crystal's structure or ground state is in some doubt; see the notes after the results.", "structure": {"cell": {"a": 6.514, "b": 6.555, "c": 9.312}, "sites": [["Fr", "4i", 0, 0, 0.2507], ["Rb", "2b", 0, 0.5, 0.5], ["Co", "2d", 0.5, 0, 0.5], ["F", "4j", 0.5, 0, 0.2901], ["F", "8n", 0.2049, 0.2902, 0]], "relaxed_in": "r²SCAN+U (U = 2.3 eV on Co)", "starting_structure": "a guess, made by putting other elements into another crystal's structure, with its cell estimated from like compounds, by learned potentials and a fit to DFT's volumes"}, "values": {"filled_shells": {"Rb 4p": {"electrons_per_atom": 6.0, "centre_eV": -7.9, "lower_mark_eV": -8.0, "upper_mark_eV": -7.1}, "Co 3d": {"electrons_per_atom": 6.6, "centre_eV": -4.24, "lower_mark_eV": -6.1, "upper_mark_eV": -0.3}, "F 2p": {"electrons_per_atom": 5.7, "centre_eV": -1.82, "lower_mark_eV": -3.7, "upper_mark_eV": -0.8}}, "shares_within_0.3_eV_of_the_valence_band_top_percent": {"F 2p": 60, "Co 3d": 37, "the rest": 3}, "shares_within_0.3_eV_of_the_conduction_band_bottom_percent": {"Co 3d": 87, "F 2p": 12, "the rest": 1}, "shares_of_the_highest_filled_state_percent": {"Co 3d": 52, "F 2p": 44, "the rest": 4}, "shares_of_the_lowest_empty_state_percent": {"Co 3d": 85, "F 2p": 14, "the rest": 2}}, "ground_state": {"method": "r²SCAN+U", "program": "our DFT code", "energy_above_hull_meV_per_atom": 0, "magnetic_order": "antiferromagnetic", "kind_of_order_is_decided_in_this_method": false}, "notes_on_the_results": {"notes": ["The highest energy at which Rb 4p holds most of the states is −7.83 eV, and the next band begins 1.65 eV above that.", "The remaining notes are on the crystal's structure and ground state.", "The crystal's structure is within 0.1 Å of space group Fm-3m.", "The crystal's relaxation began in space group Fm-3m with 10 atoms in the primitive cell, and didn't keep that symmetry.", "The magnetic order is undecided, since the lowest states are too close to rank with confidence.", "The electrons with a U may settle in several states, and this is the lowest that a search found in this cell."]}, "run_times": {"this_property": ["Our DFT code, r²SCAN+U single point with density of states (20 atoms, 5×5×5 k-mesh, 11×11×11 k-mesh for the density of states, spin-polarised): 4.2 min on 16 vCPUs (Intel Xeon)."]}}